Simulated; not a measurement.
{"formula": "C10H7ClO", "space_group": "Pna2_1", "property": "band gap", "method": {"name": "HSE06, without phonons or spin–orbit coupling, but for the values that name the coupling", "program": "dft", "known_error": ""}, "structure": {"cell": {"a": 11.571, "b": 16.716, "c": 3.941}, "sites": [["C", "4a", 0.0522, 0.1524, 0], ["C", "4a", 0.0704, 0.6073, 0.1158], ["C", "4a", 0.0955, 0.2288, 0.0779], ["C", "4a", 0.1131, 0.0857, 0.0968], ["C", "4a", 0.1175, 0.531, 0.0549], ["C", "4a", 0.1289, 0.6751, 0.02], ["C", "4a", 0.1982, 0.237, 0.2475], ["C", "4a", 0.2184, 0.092, 0.2779], ["C", "4a", 0.2206, 0.5235, 0.8858], ["C", "4a", 0.2363, 0.6697, 0.8518], ["H", "4a", 0.029, 0.8537, 0.365], ["H", "4a", -0.013, 0.612, 0.2394], ["H", "4a", 0.0173, 0.0111, 0.8418], ["H", "4a", 0.0469, 0.2814, 0.0064], ["H", "4a", 0.0718, 0.4783, 0.1418], ["H", "4a", 0.0932, 0.7338, 0.0698], ["H", "4a", 0.2437, 0.965, 0.3331], ["O", "4a", 0.0743, 0.0098, 0.0293], ["Cl", "4a", 0.2522, 0.833, 0.8383]], "relaxed_in": "r²SCAN+rVV10", "starting_structure": "a measured one from the Crystallography Open Database"}, "values": {"band_gap_eV": 3.37, "gap_type": "direct", "valence_top_at": "Γ", "conduction_bottom_at": "Γ", "least_direct_gap_eV": 3.37, "band_gap_with_spin_orbit_eV": 3.37}, "ground_state": {"method": "r²SCAN+rVV10", "program": "dft", "energy_above_hull_meV_per_atom": 195, "band_gap_eV": 2.7, "magnetic_order": "none"}, "notes_on_the_results": {"notes": ["Spin–orbit coupling doesn't change the gap in r²SCAN on this structure, and so is taken not to change HSE06's.", "The remaining notes are on the crystal's structure and ground state.", "Its volume ends 8% smaller than in the measured structure from which it began. The calculation leaves out thermal and zero-point expansion."]}, "run_times": {"this_property": ["HSE06 single point with band energies (76 atoms, 12 k-points, bands at 4 k-points): 78 s on 32 vCPUs (Intel Xeon).", "r²SCAN single point, 2 runs (76 atoms): 22 s (12 k-points) and 29 s (60 k-points) on 16 vCPUs (Intel Xeon).", "r²SCAN single point with band energies, 2 runs (76 atoms, 12 k-points): 22 s (bands at 4 k-points) and 57 s (bands at 32 k-points) on 16 vCPUs (Intel Xeon).", "r²SCAN+SOC single point with band energies (76 atoms, 12 k-points, with a search for the band edges over many further k-points): 6.5 min on 16 vCPUs (Intel Xeon).", "Together these used 3.0 vCPU-hours.", "Of these, the runs added for a study of the band edges with spin–orbit coupling (methods run: r²SCAN, r²SCAN+SOC) used 2.3 vCPU-hours.", "A calculation may also rest on runs that weren't added for it."]}}